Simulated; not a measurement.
{"formula": "Cr3SnN", "space_group": "P-4m2", "property": "surface energy and work function", "of": {"face": "(1 1 0)", "termination": "half a plane of Cr, with CrSnN at 1.46 Å beneath it as cut"}, "method": {"name": "r²SCAN on a slab", "program": "dft", "known_error": "In our r²SCAN tests on four faces of Fe and Ni, work functions were 0.25 to 1.0 eV too low, and Fe's mean surface energy matched measurement; other magnets' are untested."}, "notes": ["The slab was started in the crystal's magnetic order, and no other was tried at the face.", "The surface stress is rough: in our test on one face of a metal, it went from 0.8 to 1.9 N/m with the mesh and the thickness.", "The moments are sizes, for each element's outermost atoms, however deep those lie. Each is within a sphere whose radius is about 0.4 of its atom's shortest bond, so a change in that bond at the face changes the value by that alone.", "The cut leaves half of one plane on each side, and a face that ends in a whole plane can have very different values.", "The cut breaks 25.4 Cr–Cr (2.78 to 3.01 Å), 25.4 Cr–Sn (2.78 to 3.01 Å) and 8.5 Cr–N (2.08 Å) bonds per nm², for the two new faces together.", "The slab is bare and stoichiometric. A learned potential (PET-OMat) chose its cut and starting positions, from which r²SCAN relaxed it. A reconstruction may have been missed, and no other thickness was tried.", "The values leave out spin–orbit coupling.", "The remaining notes are on the crystal's structure and ground state.", "A non-collinear magnetic order, of which none was calculated, may be lower.", "r²SCAN can give a metal moments that are too large, or that the real one lacks, and can choose the wrong order.", "r²SCAN's large moments on Cr made several metals' volumes over 5% too large in our tests.", "r²SCAN puts the magnetic metals Cr, Fe and Co too low in energy beside many of their compounds, so this crystal's energy above the hull may be too high."], "caution": "The crystal's structure or ground state is in some doubt; see the notes after the results.", "values": {"surface_energy_J_per_m2": 1.34, "work_function_eV": 4.06, "tensile_surface_stress_averaged_over_directions_N_per_m": 1.1, "outer_atoms_move_out_from_slab_middle_A": {"Cr": -0.29}, "moment_within_spheres_of_topmost_atoms_μB": {"Cr": 3.0}, "their_moment_within_spheres_in_the_crystal_μB": {"Cr": 2.69}}, "structure": {"cell": {"a": 4.145, "c": 4.035}, "sites": [["Cr", "1a", 0, 0, 0], ["Cr", "2g", 0, 0.5, 0.4602], ["Sn", "1b", 0.5, 0.5, 0], ["N", "1d", 0, 0, 0.5]], "relaxed_in": "r²SCAN", "starting_structure": "a calculated one from the Materials Project", "slab": {"atoms": 40, "thickness_A": 11.7, "surface_cell": {"a": 5.86, "b": 8.07, "gamma": 90.0}}}, "ground_state": {"method": "r²SCAN", "program": "dft", "energy_above_hull_meV_per_atom": 103, "magnetic_order": "antiferromagnetic", "kind_of_order_is_decided_in_this_method": false}, "notes_on_the_results": {"notes": ["Another cut of this face gives 1.49 J/m², as the mean of its two sides.", "The remaining notes are on the crystal's structure and ground state.", "The crystal's relaxation began in space group Pm-3m with 5 atoms in the primitive cell, and didn't keep that symmetry.", "The magnetic order is undecided, since the lowest states are too close to rank with confidence."]}, "run_times": {"this_property": ["The learned potential PET-OMat, first guess at the structure, which DFT may not use (10 atoms): 11 s on 4 vCPUs (Intel Xeon).", "The learned potential PET-OMat, screening and relaxations of candidate slabs, 3 runs (at most 96 atoms): from 39 s (1 face) to 3.1 min (12 faces) on 16 vCPUs (AMD EPYC), summing to 4.5 min.", "r²SCAN relaxation in a fixed cell, 4 runs (spin-polarised, cell with vacuum): from 65 s (30 atoms, 45 k-points, 7 steps) to 3.1 min (40 atoms, 35 k-points, 7 steps) on 16 vCPUs, summing to 8.3 min.", "r²SCAN single point, 7 runs (spin-polarised): from 31 s (10 atoms, 1,568 k-points) to 4.6 min (40 atoms, 70 k-points, cell with vacuum) on 16 vCPUs, summing to 13 min.", "Together these used 6.9 vCPU-hours.", "These runs were for 4 cuts of its faces together."]}}